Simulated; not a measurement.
{"formula": "Nb3Sn0.5Rh0.5", "space_group": "Pm-3n", "property": "random alloy", "of": {"alloy": "Nb3Sn1-xRhx", "x": 0.5}, "method": {"name": "r²SCAN on a special quasirandom cell of 64 atoms, at 0 K and without the entropy of mixing", "program": "The DFT code, and icet 4.0 for the arrangement", "known_error": "We have no test on such alloys, and in our tests on eight alloys of two metals, the mixing energy missed the measured or fitted one by 17 meV per atom on average, and by 48 in Cu–Au."}, "notes": ["The distances are means over each shared site's 12 nearest atoms.", "The formation energy is relative to bcc Nb, fcc Rh and grey Sn.", "r²SCAN puts grey tin, the reference for Sn, about 0.1 eV per atom too far below white tin, the metal (against the real difference in Mehl et al., arXiv:2010.07168). So a metal's formation energy can be about 0.1 eV too high for each Sn atom, as our fit to measured intermetallics also finds, with a wide scatter. That changes its energy above the hull only where elemental Sn is a competing phase."], "structure": {"cell": {"a": 5.224}, "sites": [["Nb", "6c", 0.25, 0, 0.5], [{"Sn": 0.5, "Rh": 0.5}, "2a", 0, 0, 0]], "relaxed_in": "r²SCAN", "starting_structure": "one between the relaxed Nb3Sn and Nb3Rh, both begun in the structure of Nb3Sn, which is a measured one from the Crystallography Open Database"}, "values": {"mixing_energy_meV_per_atom": 17.7, "interaction_parameter_eV_per_shared_site": 0.282, "formation_energy_eV_per_atom": -0.253, "net_spin_moment_μB_per_atom": 0.0, "density_g_per_cm3": 9.07, "volume_Å3_per_atom": 17.83, "volume_above_vegards_law_percent": -0.1, "mean_nearest_neighbour_distances_Å": {"Nb–Sn": 2.95, "Nb–Rh": 2.89}}, "ground_state": {"method": "r²SCAN", "program": "dft", "energy_above_hull_meV_per_atom": 18}, "notes_on_the_results": {"notes": ["The mixing energy takes the end members on the cell's own k-points, and would be 17.7 meV per atom with them on their usual meshes. In our tests on small cells of metals, the k-points left errors of up to 4 meV per atom in the mixing energy.", "The cell's spins were started in the ferromagnetic order that was found for Nb3Sn. No other start was tried, so a lower state may exist, and a real alloy's spins may be disordered. The mixing energy is taken from each end member's own lowest state, which for Nb3Rh has no moments.", "The cell ended with next to no moment.", "The structure is the supercell's average, in Nb3Sn's symmetry, and the atoms lie up to 0.12 Å from its sites. A learned potential took the relaxation's first steps, and DFT finished it."]}, "run_times": {"this_property": ["The learned potential PET-MAD, first guess at the structure, which DFT may not use, 2 runs (8 atoms): 15 to 19 s each on 4 vCPUs (AMD EPYC).", "r²SCAN single point, 10 runs: from 4 s (8 atoms, 54 k-points, spin-polarised) to 36 s (16 atoms, 128 k-points, spin-polarised, light settings) on 4 vCPUs, summing to 2.3 min.", "r²SCAN relaxation (8 atoms, 256 k-points, spin-polarised, 4 steps): 30 s on 4 vCPUs (AMD EPYC 7R32).", "r²SCAN single point with band energies, 2 runs (8 atoms, 686 k-points, bands at 68 k-points, spin-polarised): 17 to 25 s each on 4 vCPUs.", "r²SCAN single point with density of states (8 atoms, 128 k-points, 1,024-point k-mesh for the density of states, spin-polarised): 12 s on 4 vCPUs (AMD EPYC 9R05).", "r²SCAN single point with density of states (8 atoms, 128 k-points, 1,024-point k-mesh for the density of states, spin-polarised): 6 s on 16 vCPUs (AMD EPYC).", "r²SCAN+SOC single point with density of states (8 atoms, 128 k-points, 1,024-point k-mesh for the density of states): 5.0 min on 4 vCPUs (Intel Xeon Platinum 8488C).", "r²SCAN single point, 11 runs: from 5 s (8 atoms, 256 k-points, light settings) to 66 s (8 atoms, 800 k-points, spin-polarised) on 4 vCPUs (AMD EPYC), summing to 3.2 min.", "r²SCAN single point (64 atoms, 100 k-points): 4.8 min on 16 vCPUs (AMD EPYC).", "r²SCAN relaxation (8 atoms, 250 k-points, 4 steps): 8 s on 4 vCPUs (AMD EPYC).", "r²SCAN relaxation, 2 runs (64 atoms, 45 k-points, spin-polarised, 5 steps): 8.6 to 9.8 min each on 16 vCPUs (AMD EPYC).", "r²SCAN single point with band energies (8 atoms, 500 k-points, bands at 78 k-points): 10 s on 4 vCPUs (AMD EPYC).", "The learned potential PET-OMat, relaxations of the shaken end members, with the choice of their supercell (64 atoms): 25 s on 4 vCPUs (AMD EPYC).", "icet and the learned potential PET-OMat, search for a special quasirandom structure, and its relaxation to start DFT from (64 atoms): 26 s on 4 vCPUs (AMD EPYC).", "Together these used 7.1 vCPU-hours.", "Of these, the runs added for a random alloy's supercell (methods run: a learned potential, r²SCAN) used 6.7 vCPU-hours.", "A calculation may also rest on runs that weren't added for it.", "Its runs, timed or not, include those on its pure end members."]}}